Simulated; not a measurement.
{"formula": "La2Zn4GaAl3", "space_group": "P-4m2", "property": "electric field gradients and quadrupole couplings", "method": {"name": "r²SCAN", "program": "dft", "known_error": "In our tests on 74 crystals, 83 quadrupole couplings of various elements lay typically 10% from the measured ones, and within 25% four times in five, though small ones can be far off."}, "notes": ["The gradients are for atoms at rest. Vzz is the tensor's principal value of largest size. A coupling is the size of eQVzz/h, for the isotope's tabulated quadrupole moment Q (Stone, IAEA, INDC(NDS)-0833, 2021). A site's number counts its element's sites in the structure's order."], "caution": "Some of these results are doubtful; see the notes after them.", "structure": {"cell": {"a": 4.312, "c": 10.654}, "sites": [["La", "2g", 0, 0.5, 0.2488], ["Zn", "1a", 0, 0, 0], ["Zn", "1b", 0.5, 0.5, 0], ["Zn", "2g", 0, 0.5, 0.6348], ["Ga", "1c", 0.5, 0.5, 0.5], ["Al", "1d", 0, 0, 0.5], ["Al", "2g", 0, 0.5, 0.8704]], "relaxed_in": "r²SCAN", "starting_structure": "a calculated one from the Alexandria database"}, "values": {"sites": {"La": {"Vzz_1e21_V_per_m2": 5.32, "asymmetry": 0.29, "isotope": "139La", "quadrupole_coupling_size_MHz": 26.5, "highest_NQR_line_MHz": 5.63}, "Zn1": {"Vzz_1e21_V_per_m2": -4.1, "asymmetry": 0.0, "isotope": "67Zn", "quadrupole_coupling_size_MHz": 12.1, "highest_NQR_line_MHz": 3.62}, "Zn2": {"Vzz_1e21_V_per_m2": -3.82, "asymmetry": 0.0, "isotope": "67Zn", "quadrupole_coupling_size_MHz": 11.3, "highest_NQR_line_MHz": 3.38}, "Zn3": {"Vzz_1e21_V_per_m2": 0.79, "asymmetry": 0.74, "isotope": "67Zn", "quadrupole_coupling_size_MHz": 2.33, "highest_NQR_line_MHz": 0.644}, "Ga": {"Vzz_1e21_V_per_m2": -5.68, "asymmetry": 0.0, "isotope": "69Ga", "quadrupole_coupling_size_MHz": 23.5, "highest_NQR_line_MHz": 11.7}, "Al1": {"Vzz_1e21_V_per_m2": -2.52, "asymmetry": 0.0, "Vzz_axis": "along c", "isotope": "27Al", "quadrupole_coupling_size_MHz": 8.92, "highest_NQR_line_MHz": 2.68}, "Al2": {"Vzz_1e21_V_per_m2": 0.21, "asymmetry": 0.17, "Vzz_axis": "along c (towards a neighbouring Zn)", "isotope": "27Al", "quadrupole_coupling_size_MHz": 0.731, "highest_NQR_line_MHz": 0.218}}}, "ground_state": {"method": "r²SCAN", "program": "dft", "energy_above_hull_meV_per_atom": 37, "magnetic_order": "none"}, "notes_on_the_results": {"notes": ["At Al2, a coarser mesh of k-points changes the gradient by 9%.", "By Löwdin's projections, Al1's p orbital along the axis of Vzz holds 1.01 electrons, and the two across it 0.77 each on average; Al2's p orbital along the axis of Vzz holds 0.99 electrons, and the two across it 0.98 each on average. These counts move charge from anions to cations, so they compare only between sites with like neighbours, and to about 0.03 electron. In our tests such counts followed large changes of a gradient, but not always those of about 10%.", "At La, Zn1, Zn2, Zn3 and Ga, a coarser mesh of k-points may change the gradient by up to a quarter, or by 0.04 × 10²¹ V/m² where it is small."]}, "run_times": {"this_property": ["r²SCAN single point with electric field gradients, 2 runs (10 atoms): 17 s (968 k-points) and 24 s (1,960 k-points) on 16 vCPUs (AMD EPYC).", "r²SCAN single point (10 atoms, 432 k-points): 32 s on 4 vCPUs (AMD EPYC).", "Together these used 13 vCPU-minutes."]}}